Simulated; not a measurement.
{"what": "The passage of one Au atom through monolayer GaS with no defect.", "series": ["Metals through monolayer GaS with no defect (the metal changes)", "Au through openings in monolayer GaS (the opening changes)", "Au through sheets with no defect (the sheet changes)"], "method": "Plane-wave PAW DFT in our DFT code, with a smooth cutoff about 420 eV, Gaussian smearing of 0.01 eV, a dipole correction and a search for lower electronic states at each minimum and top. Structures, and every value that names no other method, are from r²SCAN+rVV10 on Γ alone, at its own lattice constant. The values of HSE06+rVV10, rev-vdW-DF2, RPBE are single points at those structures, and not their own minima or saddles. HSE06's rVV10 has our DFT code's own fitted damping. RPBE has no dispersion. Each value under energies includes the change that r²SCAN+rVV10 gave on a Γ-centred 3×3 k-mesh. The periodic cell is neutral, with one guest, and the sheet free-standing, with no substrate, metal film or field. Energies are static, with no zero-point or thermal terms, and with collinear spin and no spin–orbit coupling.", "search": "The learned potential PET-MAD-S 1.6 proposed the structures: it dropped the atom on up to ten spots of each face (or of one, where they're alike) and put it at 16 random places in the sheet, all within 2.7 Å of the cell's middle, and relaxed 8 ways through, of which 2 had their minima relaxed in DFT. The minima and tops given here were then relaxed in r²SCAN+rVV10, with every atom free and the cell fixed, the tops by a climbing elastic band. The atom was also dropped on any of the usual sites that those lacked in r²SCAN+rVV10 itself. The path is the lowest over all those hops, which may be joined through copies by symmetry. Hops that looked far lower than the highest weren't climbed. No path was tried on which the atom stays behind in place of one of the sheet's, so a lower route may exist.", "lab_check": "The barriers are unchecked, as we found no measured one for a metal's passage through a known opening. Against related measurements, mostly on supported sheets or bulk crystals, r²SCAN+rVV10 missed two of our marks. Taking a top under the free atom's energy plus 0.3 eV as passable, it gave 4 of 5 reported outcomes (3 of them inferred with DFT's help), but not the only one that was blocked, Au at bilayer silica. For K on graphene it gave a binding 46% (0.46 eV) stronger, and a height just over 7% lower, than those on graphite, against marks of 25% and 7%. It met our marks on 6 bond lengths in graphene's holes (1.2% off on average; 4 are EXAFS fits of N-doped carbon powders) and on adatoms' sites and magnetism (5 of 6 right, but not Co's site).", "known_errors": "The search can miss a lower path or minimum. A second one, with other random starts and twice the effort, moved 5 of 58 random cases' barriers by over 0.1 eV: one down by 0.4 eV (53%), and four up by 8 to 14%. Another learned potential led DFT to a barrier over 0.1 eV lower in 2 of 27 (by 4 to 5%), and to such a deeper minimum in 1 of 28 (by 7% of its binding). Cells about twice as large moved 10 barriers by 0.05 eV on average (1.5% of their mean, but 45% of the smallest), and their binding energies by up to 7%, though the cases that depend most on the k-mesh weren't among them. In 4 cases VASP, on the same structures, differed by up to 0.02 eV in the barrier (at most 8%) and up to 0.13 eV in the binding energy (29% of that one).", "definitions": "A minimum counts if the guest has pulled none of the sheet's atoms from its place, or else only where no other was found. A landing is the lowest such one that an atom dropped from that side relaxed into, which can lie within the sheet, or at which the proposed paths stopped at over 2.8 Å from the middle on that side, if the way from there has the same top. A barrier is the path's top over that landing, so it leaves out the energy to get away again afterwards. The binding energy is the free atom's and the empty sheet's, less that of the deepest minimum that counts, which needn't lie on the path. A height is over the sheet's middle plane, as that lies about the atom. The solid metal is fcc Au. An atom is out of its place if it has lost over half of its bonds or, except at a landing, if the guest has taken its site. Such exchanges weren't searched for, and can lie much deeper.", "empty_sheet": {"cell": "Ga32S32", "unstrained_lattice_constant_A": 3.577, "faces_are_alike": true, "widest_straight_channel_radius_to_the_nuclei_A": 2.06, "cell_moment_muB": {"r²SCAN+rVV10": 0.0, "HSE06+rVV10": 0.0, "rev-vdW-DF2": 0.0, "RPBE": 0.0}, "highest_filled_and_lowest_empty_level_from_the_upper_vacuum_eV": {"r²SCAN+rVV10": [-6.58, -3.68], "HSE06+rVV10": [-6.94, -3.62]}}, "free_atom_moment_muB": {"r²SCAN+rVV10": 1.0, "HSE06+rVV10": 1.0, "rev-vdW-DF2": 1.0, "RPBE": 1.0}, "outcome": "A trap lies on the path, out of which the atom has to climb about 1.7 eV in r²SCAN+rVV10, more than the barrier from above.", "energies": {"barrier_from_above_eV": {"r²SCAN+rVV10": 1.01, "HSE06+rVV10": 0.97, "rev-vdW-DF2": 1.13, "RPBE": 1.6}, "binding_energy_eV": {"r²SCAN+rVV10": 1.51, "HSE06+rVV10": 1.26, "rev-vdW-DF2": 1.3, "RPBE": 0.68}, "top_over_the_free_atom_eV": {"r²SCAN+rVV10": 0.16, "HSE06+rVV10": 0.33, "rev-vdW-DF2": 0.39, "RPBE": 1.39}, "top_over_the_deepest_minimum_eV": {"r²SCAN+rVV10": 1.66, "HSE06+rVV10": 1.59, "rev-vdW-DF2": 1.69, "RPBE": 2.07}, "deepest_minimum_over_the_solid_metal_eV": {"r²SCAN+rVV10": 2.31}, "top_over_the_solid_metal_eV": {"r²SCAN+rVV10": 3.97}}, "agreement": {"barrier_from_above": "The 4 functionals span 0.63 eV (62% of r²SCAN+rVV10's value), and agree on the sign.", "binding_energy": "The 4 functionals span 0.83 eV (55% of r²SCAN+rVV10's value), and agree on the sign.", "top_over_the_free_atom": "The 4 functionals span 1.23 eV (769% of r²SCAN+rVV10's value), and agree on the sign."}, "landing_from_above": {"height_A": 4.49, "nearest_neighbours_A": {"S": [2.36]}, "guest_hirshfeld_moment_muB": 0.7, "guest_bader_charge_e": -0.12, "largest_move_of_a_sheet_atom_A": 0.07, "cell_moment_muB": {"r²SCAN+rVV10": 1.0, "HSE06+rVV10": 1.0, "rev-vdW-DF2": 1.0, "RPBE": 1.0}, "highest_filled_and_lowest_empty_level_from_the_upper_vacuum_eV": {"r²SCAN+rVV10": [-5.17, -4.19], "HSE06+rVV10": [-5.14, -4.0]}}, "deepest_minimum": {"height_A": 0.0, "nearest_neighbours_A": {"Ga": [2.5, 2.5, 2.5, 2.5, 2.5, 2.5]}, "guest_hirshfeld_moment_muB": 0.1, "guest_bader_charge_e": -1.17, "sheet_bonds_opened": ["Ga–Ga from 2.44 to 3.42 Å", "Ga–Ga from 2.44 to 3.42 Å", "Ga–Ga from 2.44 to 3.42 Å"], "largest_move_of_a_sheet_atom_A": 0.99, "cell_moment_muB": {"r²SCAN+rVV10": 1.0, "HSE06+rVV10": 1.0, "rev-vdW-DF2": 1.0, "RPBE": 1.0}, "highest_filled_and_lowest_empty_level_from_the_upper_vacuum_eV": {"r²SCAN+rVV10": [-5.48, -4.96], "HSE06+rVV10": [-5.74, -4.83]}}, "top_of_the_path": {"height_A": 1.57, "nearest_neighbours_A": {"S": [2.31, 2.43], "Ga": [2.41]}, "guest_hirshfeld_moment_muB": 0.07, "guest_bader_charge_e": -0.11, "sheet_bonds_opened": ["Ga–S from 2.33 to 2.85 Å", "Ga–S from 2.33 to 4.46 Å"], "sheet_bonds_made": ["Ga–Ga from 3.58 to 2.63 Å"], "largest_move_of_a_sheet_atom_A": 1.51, "cell_moment_muB": {"r²SCAN+rVV10": 1.0, "HSE06+rVV10": 1.0, "rev-vdW-DF2": 1.0, "RPBE": 1.0}, "highest_filled_and_lowest_empty_level_from_the_upper_vacuum_eV": {"r²SCAN+rVV10": [-5.59, -5.04], "HSE06+rVV10": [-5.78, -4.94]}, "energy_of_bending_the_sheet_alone_eV": 3.67}, "path": {"about": "From above to below, in r²SCAN+rVV10, without the finer mesh. Energies count from the landing from above, and the images' include the smearing's entropy.", "steps": [{"minimum_eV": 0.0, "height_A": 4.49, "nearest_neighbours_A": {"S": [2.36]}}, {"hop": "climbed", "top_eV": 0.97, "images_height_A": [4.49, 4.24, 4.32, 3.92, 3.35, 3.06, 2.78], "images_eV": [0.0, 0.08, 0.03, 0.33, 0.97, 0.66, 0.35], "images_cell_moment_muB": [1.0, 1.0, 1.0, 1.0, 1.0, 1.0, 1.0], "its_dips_relaxed": [{"minimum_eV": 0.0, "height_A": 4.49, "nearest_neighbours_A": {"S": [2.36]}}]}, {"minimum_eV": 0.35, "height_A": 2.78, "nearest_neighbours_A": {"S": [2.27, 2.28], "Ga": [2.5]}}, {"hop": "climbed", "top_eV": 1.01, "images_height_A": [2.78, 2.42, 1.57, 0.91, 0.54, 0.39, 0.31, 0.05, 0.0], "images_eV": [0.35, 0.51, 1.01, 0.37, -0.03, -0.05, -0.05, -0.46, -0.72], "images_cell_moment_muB": [1.0, 1.0, 1.0, 1.0, 1.0, 1.0, 1.0, 1.0, 1.0]}, {"minimum_eV": -0.72, "height_A": 0.0, "nearest_neighbours_A": {"Ga": [2.5, 2.5, 2.5, 2.5, 2.5, 2.5]}}, {"hop": "a copy of another by symmetry", "top_eV": 1.01, "images_height_A": [-0.0, -0.05, -0.31, -0.39, -0.54, -0.91, -1.57, -2.42, -2.78], "images_eV": [-0.72, -0.46, -0.05, -0.05, -0.03, 0.37, 1.01, 0.51, 0.35], "images_cell_moment_muB": [1.0, 1.0, 1.0, 1.0, 1.0, 1.0, 1.0, 1.0, 1.0]}, {"minimum_eV": 0.35, "height_A": -2.78, "nearest_neighbours_A": {"S": [2.27, 2.28], "Ga": [2.5]}}, {"hop": "a copy of another by symmetry", "top_eV": 0.97, "images_height_A": [-2.78, -3.06, -3.35, -3.92, -4.32, -4.24, -4.49], "images_eV": [0.35, 0.66, 0.97, 0.33, 0.03, 0.08, 0.0], "images_cell_moment_muB": [1.0, 1.0, 1.0, 1.0, 1.0, 1.0, 1.0], "its_dips_relaxed": [{"minimum_eV": 0.0, "height_A": -4.49, "nearest_neighbours_A": {"S": [2.36]}}]}, {"minimum_eV": 0.0, "height_A": -4.49, "nearest_neighbours_A": {"S": [2.36]}}], "higher_paths_tops_eV": [1.04]}, "structures": {"about": "Cartesian positions in Å, from r²SCAN+rVV10, of the guest and of 24 of the sheet's atoms about its way.", "cell": [[14.308, 0.0, 0.0], [-7.154, 12.391, 0.0], [0.0, 0.0, 19.0]], "empty": ["Ga 0.00 2.07 1.22", "Ga 0.00 2.07 -1.22", "S 1.79 1.03 2.29", "S 1.79 1.03 -2.29", "S 0.00 4.13 2.29", "S 0.00 4.13 -2.29", "Ga 1.79 -1.03 1.22", "Ga 1.79 -1.03 -1.22", "S 3.58 -2.07 2.29", "S 3.58 -2.07 -2.29", "Ga 3.58 2.07 1.22", "Ga 3.58 2.07 -1.22", "S -3.58 -2.07 2.29", "S -3.58 -2.07 -2.29", "Ga -3.58 2.07 1.22", "Ga -3.58 2.07 -1.22", "S -1.79 1.03 2.29", "S -1.79 1.03 -2.29", "Ga 0.00 -4.13 1.22", "Ga 0.00 -4.13 -1.22", "Ga -1.79 -1.03 1.22", "Ga -1.79 -1.03 -1.22", "S 0.00 -2.07 2.29", "S 0.00 -2.06 -2.29"], "landing_from_above": ["Au 0.01 -1.36 4.48", "Ga 0.00 2.06 1.23", "Ga 0.00 2.06 -1.21", "S 1.79 1.03 2.31", "S 1.79 1.04 -2.30", "S 0.00 4.13 2.30", "S 0.00 4.13 -2.28", "Ga 1.83 -1.01 1.20", "Ga 1.80 -1.03 -1.23", "S 3.58 -2.06 2.30", "S 3.58 -2.07 -2.30", "Ga 3.57 2.07 1.22", "Ga 3.58 2.07 -1.22", "S -3.58 -2.06 2.30", "S -3.58 -2.07 -2.30", "Ga -3.57 2.07 1.22", "Ga -3.58 2.07 -1.22", "S -1.79 1.03 2.31", "S -1.79 1.04 -2.30", "Ga 0.00 -4.18 1.20", "Ga 0.00 -4.15 -1.24", "Ga -1.83 -1.01 1.20", "Ga -1.80 -1.03 -1.23", "S 0.00 -2.06 2.23", "S 0.00 -2.07 -2.28"], "deepest_minimum": ["Au 0.00 -2.06 0.00", "Ga 0.00 2.03 1.22", "Ga 0.00 2.03 -1.22", "S 1.79 1.07 2.36", "S 1.79 1.07 -2.36", "S 0.00 4.12 2.28", "S 0.00 4.12 -2.28", "Ga 1.59 -1.15 1.71", "Ga 1.58 -1.15 -1.71", "S 3.61 -2.08 2.36", "S 3.61 -2.08 -2.36", "Ga 3.57 2.04 1.22", "Ga 3.57 2.04 -1.22", "S -3.61 -2.08 2.36", "S -3.61 -2.08 -2.36", "Ga -3.57 2.04 1.22", "Ga -3.57 2.04 -1.22", "S -1.79 1.07 2.36", "S -1.79 1.07 -2.36", "Ga 0.00 -3.89 1.71", "Ga 0.00 -3.89 -1.71", "Ga -1.58 -1.15 1.71", "Ga -1.59 -1.15 -1.71", "S 0.00 -2.07 3.28", "S 0.00 -2.07 -3.28"], "top_of_the_path": ["Au 0.88 -0.85 1.54", "Ga -0.01 2.10 1.25", "Ga -0.02 2.08 -1.19", "S 1.80 1.23 2.40", "S 1.74 1.08 -2.36", "S -0.05 4.17 2.30", "S -0.03 4.13 -2.29", "Ga 3.08 -0.57 0.60", "Ga 1.72 -1.03 -1.39", "S 3.74 -2.05 2.31", "S 3.60 -2.08 -2.36", "Ga 3.60 2.07 1.20", "Ga 3.55 2.05 -1.25", "S -3.69 -2.10 2.32", "S -3.60 -2.08 -2.28", "Ga -3.60 2.08 1.23", "Ga -3.60 2.07 -1.20", "S -1.82 1.04 2.30", "S -1.81 1.01 -2.22", "Ga -0.09 -4.16 1.29", "Ga -0.04 -4.14 -1.15", "Ga -1.88 -1.10 1.31", "Ga -1.84 -1.06 -1.14", "S -0.44 -2.37 2.66", "S -0.08 -2.09 -2.28"]}, "run_times": ["relaxation with r²SCAN+rVV10 in our DFT code (4 atoms): 8 s on 8 vCPUs (AMD EPYC).", "starting structures, relaxed by the learned potential PET-MAD-S 1.6 (64 atoms): 28 s on 4 vCPUs (AMD EPYC).", "r²SCAN+rVV10 relaxations in our DFT code, with searches for lower electronic states, 13 runs (64 to 65 atoms): 24 to 185 s each on 16 vCPUs (AMD EPYC, Intel Xeon).", "a search for resting places and paths, by the learned potential PET-MAD-S 1.6 (65 atoms): 930 s on 8 vCPUs (AMD EPYC).", "r²SCAN+rVV10 climbing elastic band in our DFT code, with a search for lower electronic states at its top, 4 runs (65 atoms): 767 to 1,327 s each on 16 vCPUs (AMD EPYC).", "single points in our DFT code, with searches for lower electronic states, by r²SCAN+rVV10, rev-vdW-DF2, RPBE, 5 runs (1 to 65 atoms): 47 to 487 s each on 16 vCPUs (AMD EPYC, Intel Xeon).", "HSE06+rVV10 single point in our DFT code, started from r²SCAN+rVV10's, with searches for lower electronic states, 5 runs (1 to 65 atoms): 10 to 26 s each on one H200.", "single points in our DFT code, with searches for lower electronic states, by r²SCAN+rVV10 (64 atoms): 40 s on 16 vCPUs (AMD EPYC).", "r²SCAN+rVV10 relaxation of the solid metal in our DFT code (1 atoms): 17 s on 8 vCPUs (AMD EPYC)."]}